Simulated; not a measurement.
{"formula": "Ba2In2Sb2P", "space_group": "P-1", "property": "electric field gradients and quadrupole couplings", "method": {"name": "r²SCAN+rVV10", "program": "dft", "known_error": "In our tests on 74 crystals, 83 quadrupole couplings of various elements lay typically 10% from the measured ones, and within 25% four times in five, though small ones can be far off."}, "notes": ["The gradients are for atoms at rest. Vzz is the tensor's principal value of largest size. A coupling is the size of eQVzz/h, for the isotope's tabulated quadrupole moment Q (Stone, IAEA, INDC(NDS)-0833, 2021).", "Spin–orbit coupling is left out, which can move the gradients at and beside In and Sb. In our tests it moved some heavy elements' by next to nothing, and Bi's in Bi₂Se₃ by over half."], "caution": "Some of these results are doubtful; see the notes after them.", "structure": {"cell": {"a": 4.314, "b": 6.784, "c": 8.418, "alpha": 109.75, "beta": 91.2, "gamma": 107.04}, "sites": [["Ba", "2i", 0.4836, 0.9889, 0.7272], ["In", "2i", 0.2282, 0.4264, 0.1079], ["Sb", "2i", 0.1645, 0.4202, 0.6174], ["P", "1a", 0, 0, 0]], "relaxed_in": "r²SCAN+rVV10", "starting_structure": "a calculated one from the Alexandria database"}, "values": {"sites": {"Ba": {"Vzz_1e21_V_per_m2": -3.66, "asymmetry": 0.96, "isotope": "137Ba", "quadrupole_coupling_size_MHz": 20.9, "highest_NQR_line_MHz": 11.9}, "In": {"Vzz_1e21_V_per_m2": 5.81, "asymmetry": 0.18, "isotope": "115In", "quadrupole_coupling_size_MHz": 108, "highest_NQR_line_MHz": 18.0}, "Sb": {"Vzz_1e21_V_per_m2": -32.3, "asymmetry": 0.65, "Vzz_axis": "at 74° to its shortest bond (to In)", "isotope": "121Sb", "quadrupole_coupling_size_MHz": 424, "highest_NQR_line_MHz": 119}, "P": {"Vzz_1e21_V_per_m2": 8.59, "asymmetry": 0.12}}}, "ground_state": {"method": "r²SCAN+rVV10", "program": "dft", "energy_above_hull_meV_per_atom": 115, "magnetic_order": "none"}, "notes_on_the_results": {"notes": ["By Löwdin's projections, Sb's p orbital along the axis of Vzz holds 1.38 electrons, and the two across it 1.04 each on average. These counts move charge from anions to cations, so they compare only between sites with like neighbours, and to about 0.03 electron. In our tests such counts followed large changes of a gradient, but not always those of about 10%.", "At Ba, In and P, a coarser mesh of k-points may change the gradient by up to a quarter, or by 0.04 × 10²¹ V/m² where it is small.", "Where the asymmetry is near 1, Vzz's sign and axis say little."]}, "run_times": {"this_property": ["r²SCAN+rVV10 single point with electric field gradients, 2 runs (7 atoms): 26 s (945 k-points) and 38 s (1,920 k-points) on 16 vCPUs (AMD EPYC).", "r²SCAN+rVV10 single point (7 atoms, 420 k-points): 27 s on 16 vCPUs (Intel Xeon).", "Together these used 24 vCPU-minutes."]}}